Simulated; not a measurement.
{"formula": "TiAu2", "space_group": "I4/mmm", "property": "relaxed structure and ground state", "method": {"name": "PBEsol", "program": "VASP 6.6.1", "in_general": "The crystal is relaxed with density functional theory in VASP, a plane-wave PAW code, using PBEsol, a GGA functional, with spin. DFT starts from a learned potential's guess (PET-MAD or PET-OMat) where that lies near the starting structure, and from the starting structure too where the guess goes far. A few collinear magnetic orders are tried wherever a moment survives, and the relaxation keeps the starting symmetry unless such an order lowers it. All this is at 0 K, for perfectly ordered crystals, without zero-point energy, spin–orbit coupling, a Hubbard U or long-range dispersion forces. VASP gives the energies, forces and stresses, and our own optimiser moves the atoms and the cell, with the stress corrected for the finite cutoff."}, "values": {"volume_Å3_per_atom": 16.44, "density_g_per_cm3": 14.88, "formation_energy_eV_per_atom": -0.484, "band_gap_eV": 0.0, "magnetic_order": "antiferromagnetic", "net_spin_moment_μB_per_formula_unit": 0.0, "largest_atomic_spin_moment_μB": 0.36}, "structure": {"cell": {"a": 3.414, "c": 8.462}, "sites": [["Ti", "2a", 0, 0, 0], ["Au", "4e", 0, 0, 0.3351]], "relaxed_in": "PBEsol", "starting_structure": "a calculated one from the Materials Project", "before_relaxation": {"space_group": "I4/mmm", "cell": {"a": 3.437, "c": 8.579}, "sites": [["Ti", "2a", 0, 0, 0], ["Au", "4e", 0, 0, 0.3356]]}}, "notes_on_the_results": {"notes": ["Relaxed TiAu₂: space group I4/mmm, 3 atoms in the primitive cell, 16.44 Å³ per atom, 14.88 g/cm³", "Neighbours: Ti has 10 Au (8 at 2.79 and 2 at 2.84 Å) and 4 Ti at 3.41 Å. Au has 5 Ti (4 at 2.79 and 1 at 2.84 Å) and 5 Au (1 at 2.79 and 4 at 2.81 Å).", "Formation energy: −0.484 eV per atom, from ω-Ti (space group P6/mmm; PBEsol puts this form 14 meV per atom lower than hcp Ti) and fcc Au (space group Fm-3m).", "Magnetism: antiferromagnetic, with no net moment. Spins are parallel out to 4.83 Å, and opposed in all of the Ti–Ti pairs at 4.87 Å and in none at 6.83 Å. The spins form alternating (001) layers, 4.2 Å apart. The moments within atomic spheres, whose radii are about 0.4 of each atom's shortest bond and so grow with it, are Ti ±0.36 μB. DFT often gives a metal weak moments that the real one lacks, so these may not be real.", "This is the lowest state found from five collinear starts. On the structure relaxed from parallel spins, rougher runs with fewer k-points give the states these energies in meV per Ti, by the share of Ti–Ti pairs that are opposed: this order (none at 4.83 Å and all at 4.87 Å), −6.5; parallel (0.2 μB on Ti), 0; no moments, +5.1. With the full k-points, and relaxed only where that promised a gain, this state lies 7.2 meV per Ti below parallel spins. This order promised next to none, so its structure is the one to which the parallel start relaxed.", "Band gap (PBEsol): none, so it is a metal. The density of states at the Fermi level, averaged over about 0.1 eV, is 0.47 per eV per atom."]}, "run_times": {"this_calculation": ["VASP, PBEsol single point, 8 runs: from 11 s (3 atoms, 512 k-points, light settings) to 2.9 min (6 atoms, 1,152 k-points, spin-polarised) on 16 vCPUs, summing to 7.1 min.", "The learned potential PET-OMat, finite-difference Hessian to precondition DFT's relaxation, 2 runs (3 atoms): 11 to 14 s each on 4 vCPUs (AMD EPYC).", "VASP, PBEsol relaxation, 2 runs (3 atoms, spin-polarised, 3 steps): 90 s (400 k-points) and 3.1 min (2,304 k-points) on 16 vCPUs (AMD EPYC).", "VASP, PBEsol single point with band energies (6 atoms, 1,152 k-points, bands at 115 k-points, spin-polarised): 5.2 min on 16 vCPUs (AMD EPYC).", "Together these used 4.5 vCPU-hours."]}}